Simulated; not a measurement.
{"formula": "BaAl2O4", "space_group": "P6_322", "property": "electronic permittivity and Born charges", "method": {"name": "HSE06 perturbation theory, with the ions held, on the structure from r²SCAN", "program": "dft", "known_error": "In our tests of HSE06 on 19 crystals without moments, the electronic permittivity was typically 2% from the measured one, and at worst 35% too low."}, "notes": ["The indices and the reflectance, at normal incidence, hold well below the gap and above the vibrations, and the polarisability is by Clausius and Mossotti's relation. A single permittivity is a mean over directions, and the single index and the reflectance follow from the mean electronic permittivity. The principal indices are listed lowest first, and the birefringence is their spread.", "Tensors have x along a and y in the plane of a and b, and a Born tensor is that of the atom at its site's listed position, with a row for each direction of the field. An element's sites are numbered in the structure's order.", "The structure's stability wasn't tested in HSE06.", "The remaining notes are on the crystal's structure and ground state.", "The gap in r²SCAN is typically 20 to 30% too narrow, by our tests."], "values": {"electronic_permittivity": 2.77, "refractive_index": 1.66, "principal_refractive_indices": [1.661, 1.661, 1.672], "birefringence": 0.011, "reflectance_below_the_gap": 0.062, "electronic_polarisability_Å3_per_formula_unit": 9.24, "electronic_permittivity_tensor": [[2.76, 0, 0], [0, 2.76, 0], [0, 0, 2.8]], "born_charges_e": [{"site": "Ba", "mean": 2.64, "tensor": [[2.47, 0, 0], [0, 2.47, 0], [0, 0, 2.97]]}, {"site": "Al", "mean": 2.5, "tensor": [[2.56, -0.02, 0], [0.02, 2.56, 0], [0, 0, 2.38]]}, {"site": "O1", "mean": -1.95, "tensor": [[-1.64, 0, 0], [0, -1.64, 0], [0, 0, -2.58]]}, {"site": "O2", "mean": -1.89, "tensor": [[-1.78, 0, 0], [0, -2.19, 0.31], [0, 0.37, -1.72]]}]}, "measured": ["Measured on BaAl2O4 (P63): refractive index 1.683 (at 589 nm)."], "structure": {"cell": {"a": 5.204, "c": 8.895}, "sites": [["Ba", "2b", 0, 0, 0.25], ["Al", "4f", "1/3", "2/3", 0.0541], ["O", "2c", "1/3", "2/3", 0.25], ["O", "6g", 0.6464, 0, 0]], "relaxed_in": "r²SCAN", "starting_structure": "a calculated one from the Materials Project"}, "ground_state": {"method": "r²SCAN", "program": "dft", "energy_above_hull_meV_per_atom": 0, "magnetic_order": "none"}, "notes_on_the_results": {"notes": ["The remaining notes are on the crystal's structure and ground state.", "The crystal's relaxation began in space group C2 with 14 atoms in the primitive cell, and ended within 0.03 Å of the higher symmetry of space group P6_322."]}, "run_times": {"this_property": ["HSE06 single point (14 atoms, 18 k-points): 12 s on 16 vCPUs (AMD EPYC).", "HSE06 DFPT permittivity and Born charges with their ground state (14 atoms, 18 k-points, further k-points of its own for the field's response): 42 s on 16 vCPUs (AMD EPYC).", "Together these used 14 vCPU-minutes."]}}